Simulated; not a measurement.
{"formula": "VMn2Si6", "space_group": "C222", "property": "altermagnetism and spin splitting", "method": {"name": "r²SCAN", "program": "dft", "known_error": "Its classing of a given order agreed with a second analysis for all 137 antiferromagnets in our tests, so it is as sure as the calculated order and structure."}, "notes": ["The remaining notes are on the crystal's structure and ground state.", "r²SCAN can give a metal moments that are too large, or that the real one lacks, and can choose the wrong order."], "values": {"is_altermagnet": false, "largest_spin_moment_within_a_sphere_μB": 1.18, "best_other_order_less_best_altermagnet_meV_per_magnetic_atom": -107}, "structure": {"cell": {"a": 4.421, "b": 7.528, "c": 6.357}, "sites": [["V", "2a", 0, 0, 0], ["Mn", "4k", 0.25, 0.25, 0.667], ["Si", "4g", 0, 0.3328, 0], ["Si", "8l", 0.2491, 0.4158, 0.3346]], "relaxed_in": "r²SCAN", "starting_structure": "a calculated one from the Alexandria database"}, "ground_state": {"method": "r²SCAN", "program": "dft", "energy_above_hull_meV_per_atom": 57, "magnetic_order": "antiferromagnetic"}, "notes_on_the_results": {"notes": ["In the calculated order, spins are parallel out to 3.07 Å, and opposed in all of the Mn–Mn pairs at 4.32 Å and in all at 4.37 Å. The real crystal's pattern can be another.", "It isn't an altermagnet, since a translation takes one spin's atoms to the other's, which makes the two spins' bands the same at every k-point. Of the orders that were searched, the best altermagnet lies 107 meV per Mn higher. That compares the best order of each sort on the structure and k-points of the search's rougher runs, and so leaves out what each gains by relaxing."]}}